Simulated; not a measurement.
{"formula": "NiTaO4", "space_group": "P2/c", "property": "dielectric response", "method": {"name": "PBEsol+U (U = 6.2 eV on Ni) perturbation theory, at 0 K", "program": "dft", "known_error": "In our tests of PBEsol on magnetic insulators, nearly all with a U, the electronic permittivity was typically 17% above the measured one (17 crystals, whose mean errors ran from 5 to 40%), and the static one typically 15% off, mostly too high, and at worst by about 43% (19, many measured at room temperature)."}, "notes": ["The values leave out spin–orbit coupling.", "The remaining notes are on the crystal's structure and ground state.", "In our tests on oxides, the gap in r²SCAN with a U missed measured ones by 0.5 eV on average, and was about as often too wide as too narrow.", "r²SCAN+U can choose the wrong magnetic order, or give one to a crystal that really has none."], "caution": "The crystal's structure or ground state is in some doubt; see the notes after the results.", "structure": {"cell": {"a": 4.524, "b": 5.446, "c": 5.067, "beta": 93.75}, "sites": [["Ni", "2e", 0, 0.1481, 0.25], ["Ta", "2f", 0.5, 0.6829, 0.25], ["O", "4g", 0.231, 0.1034, 0.909], ["O", "4g", 0.2692, 0.3862, 0.4137]], "relaxed_in": "r²SCAN+U (U = 2.4 eV on Ni)", "starting_structure": "a calculated one from the Open Quantum Materials Database"}, "values": {"static_permittivity": null, "electronic_permittivity": null, "ionic_permittivity": null, "refractive_index": null, "principal_refractive_indices": null, "birefringence": null, "reflectance_below_the_gap": null, "electronic_polarisability_Å3_per_formula_unit": null, "static_permittivity_tensor": null, "electronic_permittivity_tensor": null, "born_charges_e": null, "infrared_active_frequencies_cm-1": null, "permittivity_that_each_adds": null, "other_optical_frequencies_cm-1": null, "highest_polar_longitudinal_frequency_cm-1": null}, "ground_state": {"method": "r²SCAN+U", "program": "dft", "energy_above_hull_meV_per_atom": 100, "magnetic_order": "ferromagnetic"}, "notes_on_the_results": {"notes": ["No permittivity is given. In r²SCAN+U the gap is under 0.3 eV, so the crystal was relaxed again in PBEsol+U, with a U of 6.2 eV on Ni. These results are for that crystal, and the structure that is given is the one from which it began. The new cell is 2.2% larger. In PBEsol+U the crystal has no gap, so it screens a steady field completely.", "The remaining notes are on the crystal's structure and ground state.", "Another structure of this formula, one built by analogy with a form of FeTaO₄, in space group I4_1md, lies 10 meV per atom below the crystal."]}, "run_times": {"this_property": ["PBEsol+U single point, 4 runs (12 atoms, spin-polarised): from 12 s (48 k-points, light settings) to 22 s (72 k-points) on 4 vCPUs (Intel Xeon), summing to 62 s.", "PBEsol+U single point (12 atoms, 672 k-points, spin-polarised): 22 s on 16 vCPUs (Intel Xeon).", "PBEsol+U search for the lowest filling of the orbitals, 2 runs (12 atoms, 24 k-points, spin-polarised, light settings): 11 to 22 s each on 4 vCPUs (Intel Xeon).", "PBEsol+U relaxation (12 atoms, 320 k-points, spin-polarised, 12 steps): 73 s on 16 vCPUs (Intel Xeon).", "PBEsol+U single point with band energies, 2 runs (12 atoms, 672 k-points, spin-polarised): 11 s (bands at 16 k-points) and 24 s (bands at 493 k-points) on 16 vCPUs.", "Together these used 41 vCPU-minutes."]}}